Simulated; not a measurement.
{"formula": "CsGdZnTe3", "space_group": "Cmcm", "property": "relaxed structure and ground state", "method": {"name": "BEEF-vdW", "program": "VASP 6.6.1", "in_general": "The crystal is relaxed with density functional theory in VASP, a plane-wave PAW code, using BEEF-vdW, a nonlocal van der Waals functional that was trained on molecules, solids and surfaces, with spin. DFT starts from a learned potential's guess (PET-MAD or PET-OMat) where that lies near the starting structure, and from the starting structure too where the guess goes far. A few collinear magnetic orders are tried wherever a moment survives, and the relaxation keeps the starting symmetry unless such an order lowers it. All this is at 0 K, for perfectly ordered crystals, without zero-point energy, spin–orbit coupling or a Hubbard U. VASP gives the energies, forces and stresses, and our own optimiser moves the atoms and the cell, with the stress corrected for the finite cutoff.", "caveats": ["Spin–orbit coupling, which is left out, may narrow this gap. In our tests on 257 tellurides, pooled over methods from PBE and r²SCAN to hybrids and G₀W₀, it took 0.2 eV off the gap in the median, and up to 0.6."]}, "values": {"volume_Å3_per_atom": 38.96, "density_g_per_cm3": 5.25, "formation_energy_eV_per_atom": -1.146, "band_gap_eV": 0.81, "least_direct_gap_eV": 0.81, "magnetic_order": "antiferromagnetic", "net_spin_moment_μB_per_formula_unit": 0.0, "largest_atomic_spin_moment_μB": 6.89}, "structure": {"cell": {"a": 4.516, "b": 17.331, "c": 11.947}, "sites": [["Cs", "4c", 0, 0.2549, 0.25], ["Gd", "4a", 0, 0, 0], ["Zn", "4c", 0, 0.5384, 0.25], ["Te", "4c", 0, 0.9417, 0.25], ["Te", "8f", 0, 0.3799, 0.5595]], "relaxed_in": "BEEF-vdW", "starting_structure": "a measured one from the Crystallography Open Database", "before_relaxation": {"space_group": "Cmcm", "cell": {"a": 4.416, "b": 16.715, "c": 11.699}, "sites": [["Cs", "4c", 0, 0.2562, 0.25], ["Gd", "4a", 0, 0, 0], ["Zn", "4c", 0, 0.54, 0.25], ["Te", "4c", 0, 0.9411, 0.25], ["Te", "8f", 0, 0.3762, 0.5584]]}}, "measured": ["Measured at 153 K: a = 4.416 Å, b = 16.715 Å and c = 11.699 Å (Yao et al., Inorganic Chemistry, 2004; COD 4312032). The relaxed volume is 8.3% larger. In the measured cell, the relaxed fractional coordinates put every atom within 0.07 Å of its measured place."], "notes_on_the_results": {"notes": ["Relaxed CsGdZnTe₃: space group Cmcm, 12 atoms in the primitive cell, 38.96 Å³ per atom, 5.25 g/cm³", "Neighbours: Cs has 8 Te (2 at 3.95, 4 at 3.97 and 2 at 4.29 Å). Gd has 6 Te at 3.15 Å [GdTe₆ octahedron]. Zn has 4 Te (2 at 2.68 and 2 at 2.81 Å) [ZnTe₄ tetrahedron, angles 107 to 116°]. Te1 has 2 Zn at 2.81 Å (107° apart), 2 Gd at 3.15 Å and 2 Cs at 3.95 Å. Te2 has 1 Zn at 2.68 Å, 2 Gd at 3.15 Å and 3 Cs (2 at 3.97 and 1 at 4.29 Å). The shortest Gd–Zn distance is 3.80 Å.", "Formation energy: −1.146 eV per atom, from bcc Cs (space group Im-3m), hcp Gd (space group P6_3/mmc, antiferromagnetic in BEEF-vdW, unlike the real metal), hcp Zn (space group P6_3/mmc) and trigonal Te (space group P3_121).", "Magnetism: antiferromagnetic, with no net moment. Spins are opposed in all of the Gd–Gd pairs at 4.52 Å and in all at 5.97 Å. The spins form alternating (112) layers, 3.5 Å apart. The pairs that Te bridges at over 140° are Gd–Te–Gd at 5.97 Å (143°), all opposed. The moments within atomic spheres, whose radii are about 0.4 of each atom's shortest bond and so grow with it, are Gd ±6.89 μB.", "This is the lowest state found from nine collinear starts. On the structure relaxed from parallel spins, rougher runs with fewer k-points give the states these energies in meV per Gd, by the share of Gd–Gd pairs that are opposed: this order (all at 4.52 Å, all at 5.98 Å and half at 8.97 Å), −7.1; all at 4.52 Å, half at 5.98 Å and half at 8.97 Å, −6.4; all at 4.52 Å, none at 5.98 Å and half at 8.97 Å, −5.0; none at 4.52 Å, all at 5.98 Å and all at 8.97 Å, −2.4; parallel, 0. With each relaxed and with the full k-points, this state lies 6.0 meV per Gd below parallel spins. The list leaves out further states, from −2.1 up.", "Band gap (BEEF-vdW): 0.81 eV, direct. That is in the zone of the magnetic cell, which is twice as large as the crystal's primitive cell and folds its bands. Spin–orbit coupling, which is left out, may narrow this gap. In our tests on 257 tellurides, pooled over methods from PBE and r²SCAN to hybrids and G₀W₀, it took 0.2 eV off the gap in the median, and up to 0.6."]}, "run_times": {"this_calculation": ["VASP, BEEF-vdW single point, 6 runs (12 atoms, spin-polarised): from 84 s (12 k-points, light settings) to 6.7 min (80 k-points) on 16 vCPUs, summing to 21 min.", "VASP, BEEF-vdW single point, 7 runs (24 atoms, 12 k-points, spin-polarised, light settings): 2.8 to 8.6 min each on 32 vCPUs, summing to 39 min.", "The learned potential PET-OMat, finite-difference Hessian to precondition DFT's relaxation, 4 runs: from 8 s (12 atoms) to 13 s (24 atoms) on 4 vCPUs, summing to 40 s.", "VASP, BEEF-vdW relaxation, 3 runs (12 atoms, spin-polarised): from 44 min (81 k-points, 5 steps) to 69 min (80 k-points, 6 steps) on 16 vCPUs (AMD EPYC), summing to 2.7 h.", "VASP, BEEF-vdW relaxation (24 atoms, 40 k-points, spin-polarised, 10 steps): 3.2 h on 32 vCPUs (Intel Xeon).", "VASP, BEEF-vdW single point with band energies (24 atoms, 40 k-points, bands at 108 k-points, spin-polarised): 49 min on 32 vCPUs (Intel Xeon).", "Together these used 199 vCPU-hours."]}}